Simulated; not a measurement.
{"formula": "C22H14O", "space_group": "P-1", "property": "orbital make-up of the electronic states", "method": {"name": "r²SCAN+rVV10, with Löwdin's projections of the states", "program": "our DFT code", "known_error": "In our tests on 61 crystals, our DFT code and VASP agreed within 0.05 eV on a centre and 1 point on a share nine times in ten, but another choice of orbitals often changes a share by 10 to 60% of itself, and typically moves a centre by 0.1 eV, or by 0.3 for an early metal's d and 0.7 for a metal's p."}, "notes": ["Our DFT code projects the states on free atoms' orbitals, made orthogonal by Löwdin's method, and our own script averages over energy, so counts and shares are approximate.", "A shell's centre is the mean energy of the middle 80% of its filled states, over all its element's atoms, and its marks are the means around their 10% and 90% points. Its count includes its share of the bonds, so a formally empty shell has one too.", "What a shell has below the lowest energy that is counted, as in the 2s bands of N, O and F, is left out, so its count can be short.", "Energies are from the valence-band top, and states are counted down to −12 eV. A shell may have gaps between its marks, so its centre is a mean and needn't be a level. Weight in a distant band can pull a mark far out, and the centre too.", "The shares of the highest filled and the lowest empty state are means over any states that are degenerate with them. Those within 0.3 eV can differ, since a flatter band nearby can outweigh that state.", "The rest of the states lies in shells that aren't named, such as most elements' outer s, or in no orbital, as between the atoms.", "The remaining notes are on the crystal's structure and ground state.", "In a crystal of molecules, the gap in r²SCAN+rVV10 was typically 35 to 45% narrower than by G₀W₀ in our tests."], "structure": {"cell": {"a": 8.908, "b": 10.048, "c": 10.231, "alpha": 102.53, "beta": 109.86, "gamma": 114.15}, "sites": [["C", "2i", 0.0099, 0.3991, 0.3423], ["C", "2i", -0.0001, 0.8711, 0.6156], ["C", "2i", 0.0147, 0.5331, 0.3172], ["C", "2i", 0.1484, 0.4679, 0.7314], ["C", "2i", 0.1379, 0.8848, 0.1569], ["C", "2i", 0.1702, 0.2608, 0.4167], ["C", "2i", 0.1608, 0.8664, 0.6633], ["C", "2i", 0.1743, 0.3926, 0.3968], ["C", "2i", 0.1628, 0.733, 0.6864], ["C", "2i", 0.1707, 0.9179, 0.0407], ["C", "2i", 0.284, 0.4911, 0.1277], ["C", "2i", 0.2812, 0.974, 0.3075], ["C", "2i", 0.3214, 0.5955, 0.7603], ["C", "2i", 0.3305, 0.7295, 0.7389], ["C", "2i", 0.345, 0.0414, 0.0758], ["C", "2i", 0.3481, 0.3899, 0.7969], ["C", "2i", 0.3596, 0.3977, 0.1586], ["C", "2i", 0.3917, 0.642, 0.1335], ["C", "2i", 0.4206, 0.2962, 0.8287], ["C", "2i", 0.4555, 0.0979, 0.3425], ["C", "2i", 0.4522, 0.5421, 0.8025], ["C", "2i", 0.4886, 0.1344, 0.227], ["H", "2i", 0.0031, 0.9763, 0.6027], ["H", "2i", 0.0018, 0.7905, 0.1311], ["H", "2i", 0.061, 0.8485, 0.9225], ["H", "2i", 0.1438, 0.6331, 0.3378], ["H", "2i", 0.1383, 0.4461, 0.0984], ["H", "2i", 0.2974, 0.2576, 0.4571], ["H", "2i", 0.2906, 0.9664, 0.6849], ["H", "2i", 0.2558, 0.9488, 0.3984], ["H", "2i", 0.3049, 0.4945, 0.4217], ["H", "2i", 0.2741, 0.2808, 0.1532], ["H", "2i", 0.3283, 0.7114, 0.1071], ["H", "2i", 0.3342, 0.1814, 0.826], ["H", "2i", 0.371, 0.0671, -0.0146], ["H", "2i", 0.4341, 0.8312, 0.5396], ["O", "2i", 0.1652, 0.3445, 0.7549]], "relaxed_in": "r²SCAN+rVV10", "starting_structure": "a measured one from the Crystallography Open Database"}, "values": {"filled_shells": {"C 2p": {"electrons_per_atom": 2.8, "centre_eV": -4.97, "lower_mark_eV": -9.5, "upper_mark_eV": -1.3}, "H 1s": {"electrons_per_atom": 0.7, "centre_eV": -6.08, "lower_mark_eV": -9.9, "upper_mark_eV": -3.4}, "O 2p": {"electrons_per_atom": 4.2, "centre_eV": -5.82, "lower_mark_eV": -10.0, "upper_mark_eV": -2.2}}, "shares_within_0.3_eV_of_the_valence_band_top_percent": {"C 2p": 91, "O 2p": 8, "the rest": 1}, "shares_within_0.3_eV_of_the_conduction_band_bottom_percent": {"C 2p": 95, "the rest": 4}, "shares_of_the_highest_filled_state_percent": {"C 2p": 85, "O 2p": 13, "the rest": 1}, "shares_of_the_lowest_empty_state_percent": {"C 2p": 95, "the rest": 4}}, "ground_state": {"method": "r²SCAN+rVV10", "program": "our DFT code", "energy_above_hull_meV_per_atom": 179, "magnetic_order": "none"}, "notes_on_the_results": {"notes": ["The remaining notes are on the crystal's structure and ground state.", "Its volume ends 6% smaller than in the measured structure from which it began. The calculation leaves out thermal and zero-point expansion."]}, "run_times": {"this_property": ["Our DFT code, r²SCAN+rVV10 single point with density of states (74 atoms, 36 k-points, 392-point k-mesh for the density of states): 3.8 min on 16 vCPUs (AMD EPYC)."]}}